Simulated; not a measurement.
{"formula": "LaC6N9", "space_group": "Cmcm", "property": "large polarons", "method": {"name": "r²SCAN, by Fröhlich's model and Feynman's solution of it, from the band masses, the Born charges and the vibrations at Γ", "program": "dft", "known_error": "In our tests on six simple semiconductors and halides, the electrons' coupling lay within 20% of the value that follows from measurements in five (listed by Devreese, arXiv:cond-mat/0004497) and was half of it in CuCl (whose measured phonon we took from memory), and holes, edges of d or f bands and compounds of Pb, Bi or Po weren't tested."}, "notes": ["Masses are in electron masses, at the polar phonons' energy from each band edge, and α is the Fröhlich coupling. The model leaves out short-range forces, which can trap a carrier whatever its α.", "Here k is in the reciprocal vectors of the cell that is given.", "The remaining notes are on the crystal's structure and ground state.", "The gap in r²SCAN is typically 20 to 30% too narrow, by our tests."], "caution": "Some of these results are doubtful; see the notes after them.", "structure": {"cell": {"a": 7.965, "b": 11.714, "c": 10.372}, "sites": [["La", "4c", 0, 0.2131, 0.25], ["C", "8g", 0.1408, 0.9137, 0.25], ["C", "16h", 0.1418, 0.3556, 0.5497], ["N", "4c", 0, 0.9696, 0.25], ["N", "8f", 0, 0.3412, 0.0098], ["N", "8g", 0.2284, 0.3692, 0.25], ["N", "16h", 0.225, 0.1349, 0.0949]], "relaxed_in": "r²SCAN", "starting_structure": "a calculated one from the Materials Project"}, "values": {"electron_frohlich_coupling": 3.69, "electron_polaron_binding_meV": 143, "electron_polaron_mass_m_e": 2.7, "hole_frohlich_coupling": 10.7, "hole_polaron_binding_meV": null, "hole_polaron_mass_m_e": null, "mean_longitudinal_polar_phonon_meV": 37}, "ground_state": {"method": "r²SCAN", "program": "dft", "energy_above_hull_meV_per_atom": 279, "magnetic_order": "none"}, "notes_on_the_results": {"notes": ["ε∞ is 2.98 and ε₀ is 5.56, and 1/ε∞ − 1/ε₀, as a mean over directions, is 0.160. The longitudinal polar modes that screen most lie between 19 and 87 meV. One mean stands for them only roughly.", "Electrons, at a point near k = (0.25, 0, 0): the conductivity mass is 1.2, and α uses ⟨√m⟩² = 1.2. Summed over the polar modes, α is 3.69, and with a mean phonon of 37 meV the length √(ħ/2mω) is 9.2 Å. The polaron is bound by 143 meV, and its mass is 2.7.", "Holes, at Γ: the conductivity mass is 8.0, and α uses ⟨√m⟩² = 10. Summed over the polar modes, α is 10.71, and with a mean phonon of 36 meV the length √(ħ/2mω) is 3.2 Å. The polaron is bound by 547 meV, and its mass is 4000. With the band's anisotropy, the coupling is taken to add to the polaron's mass as α = 13.58 would in a round band. By direction and band, the masses run from about 3.9 to 56 or more, so one mass stands for them only roughly. The polaron's binding and mass count as no value, since so strongly coupled a carrier may well trap itself and hop, which a large polaron's model doesn't describe."]}, "run_times": {"this_property": ["r²SCAN DFPT Γ-point phonons, permittivity and Born charges with their ground state (32 atoms, 24 k-points, further k-points of its own for the field's response): 65 s on 16 vCPUs (AMD EPYC).", "r²SCAN single point with band energies, 3 runs (32 atoms, 24 k-points): from 6 s (bands at 9 k-points) to 30 s (bands at 98 k-points) on 16 vCPUs (AMD EPYC), summing to 58 s.", "Together these used 33 vCPU-minutes."]}}